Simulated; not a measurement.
{"formula": "C13H14N2O2S", "space_group": "P2_1", "property": "refractive index and optical absorption", "method": {"name": "r²SCAN+rVV10 by independent particles, moved to HSE06's gap, without excitons, local fields, phonons or spin–orbit coupling", "program": "dft", "known_error": "In our tests on three crystals of molecules or rare-gas atoms the refractive index was 6 to 9% too high, partly because their relaxed cells are denser than the measured ones."}, "notes": ["Local fields, which are strong in a molecule or a molecular ion, would lower the index most along its bonds, and can halve the birefringence, though they hardly changed a carbonate's.", "The onsets rest on HSE06's gap, which is too narrow in such crystals, and leave out excitons, which lower a real edge and so take back much of that error, or reverse it. In our two tests, that gap lay 0.3 and 0.4 eV above the measured edge of absorption.", "Coordinates of k are in the reciprocal axes of the conventional cell.", "The remaining notes are on the crystal's structure and ground state.", "In a crystal of molecules, the gap in r²SCAN+rVV10 was typically 35 to 45% narrower than by G₀W₀ in our tests."], "values": {"refractive_index_at_long_wavelengths": 1.77, "electronic_permittivity": 3.15, "refractive_index_at_589_nm": 1.82, "refractive_index_at_589_nm_by_polarisation": {"at 51° from a": 1.61, "along b": 1.8, "at 39° from c": 2.04}, "birefringence_at_long_wavelengths": 0.367, "birefringence_at_589_nm": 0.428, "abbe_number": 21, "onset_of_direct_absorption_at_1_per_μm_eV": 4.23, "onset_above_band_gap_eV": 0.05, "onset_of_direct_absorption_at_10_per_μm_eV": 4.32, "direct_absorption_at_589_nm_per_μm": 0, "efficiency_of_an_ideal_solar_cell_0.5_μm_thick_by_direct_absorption_percent": 0.0}, "structure": {"cell": {"a": 8.119, "b": 5.537, "c": 13.65, "beta": 102.09}, "sites": [["C", "2a", 0.0031, 0.0138, 0.3169], ["C", "2a", 0.0175, 0.2343, 0.3667], ["C", "2a", 0.0734, 0.0946, 0.1273], ["C", "2a", 0.1006, 0.7934, 0.577], ["C", "2a", 0.1281, 0.3549, 0.6784], ["C", "2a", 0.1568, 1, 0.0484], ["C", "2a", 0.2324, 0.6368, 0.5701], ["C", "2a", 0.2444, 0.417, 0.6214], ["C", "2a", 0.2529, 0.1377, 0.0029], ["C", "2a", 0.3595, 0.7054, 0.51], ["C", "2a", 0.4071, 0.8214, 0.8222], ["C", "2a", 0.4382, 0.1891, 0.884], ["C", "2a", 0.4896, 0.0423, 0.815], ["H", "2a", 0.0629, 0.5647, 0.8892], ["H", "2a", 0.0903, 0.9642, 0.5376], ["H", "2a", 0.0967, 0.2864, 0.1436], ["H", "2a", 0.1184, 0.3578, 0.3606], ["H", "2a", 0.1375, 0.1849, 0.7184], ["H", "2a", 0.138, 0.8114, 0.0283], ["H", "2a", 0.2787, 0.3263, 0.0217], ["H", "2a", 0.3361, 0.8859, 0.4785], ["H", "2a", 0.3476, 0.2948, 0.6179], ["H", "2a", 0.3572, 0.5804, 0.4476], ["H", "2a", 0.4143, 0.6581, 0.7802], ["H", "2a", 0.4238, 0.586, 0.2323], ["H", "2a", 0.4864, 0.6981, 0.5567], ["H", "2a", 0.4663, 0.374, 0.906], ["O", "2a", 0.1336, 0.6794, 0.2229], ["O", "2a", 0.3135, 0.032, 0.2891], ["N", "2a", 0.312, 0.8281, 0.8906], ["N", "2a", 0.3318, 0.0563, 0.9278], ["S", "2a", 0.1494, 0.9364, 0.2432]], "relaxed_in": "r²SCAN+rVV10", "starting_structure": "a measured one from the Crystallography Open Database"}, "ground_state": {"method": "r²SCAN+rVV10", "program": "dft", "energy_above_hull_meV_per_atom": 246, "magnetic_order": "none"}, "notes_on_the_results": {"notes": ["Every transition is moved up by 0.81 eV, which makes the least direct gap 4.23 eV, as in HSE06. The band gap in HSE06 is 4.19 eV, and without phonons nothing is absorbed between the two.", "The transition across r²SCAN+rVV10's least direct gap, at the zone-boundary point k = (0.5, 0, −0.5), is weak: its Kane energy 2|p|²/m is 0.84 eV, as a mean over polarisations. The first transition at that point whose mean Kane energy is 1 eV or more lies 0.70 eV higher. But absorption is strong just above that gap, so the transition across the least direct gap doesn't describe the edge.", "Some polarisation reaches 1 per μm at 4.23 eV, and at 4.54 eV all of them do, a spread of 0.31 eV. The first polarisation lies at 31° from c and the last at 44° from a, 89° apart.", "Up to 11 eV, the mean ε₂, smoothed by 0.1 eV, has peaks of 2.5 at 4.5 eV, 3.3 at 5.5 eV, 3.7 at 6.1 eV and 1.4 at 7.6 eV.", "The remaining notes are on the crystal's structure and ground state.", "Its volume ends 8% smaller than in the measured structure from which it began. The calculation leaves out thermal and zero-point expansion."]}, "run_times": {"this_property": ["HSE06 single point with band energies (64 atoms, 12 k-points, bands at 6 k-points): 30 s on 16 vCPUs (AMD EPYC).", "r²SCAN+rVV10 single point with independent-particle optics (64 atoms, 36 k-points, 18-point k-mesh for the optics, 243 bands, k·p interpolation between the k-points): 55 s on 16 vCPUs (AMD EPYC).", "r²SCAN+rVV10 single point with independent-particle optics (64 atoms, 36 k-points, 1 k-point for the optics, 88 empty bands): 33 s on 16 vCPUs (AMD EPYC).", "Together these used 31 vCPU-minutes."]}}